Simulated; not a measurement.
{"material": "amorphous Nb₅₁Ge₁₇Ti₁₇La₁₅ oxide", "family": "optical oxide films and glasses", "design": {"base": "Nb", "second": "La", "second_percent": 15, "third": "Ge", "third_percent": 17, "fourth": "Ti", "fourth_percent": 17}, "nominal_atomic_percent": {"Ge": 5.35, "La": 4.72, "Nb": 16.04, "O": 68.55, "Ti": 5.35}, "method": "One cell of this glass, which learned potentials quenched from the melt and DFT then relaxed. One cell's values scatter about the glass's. Springs kept the hot anions from pairing. So fast a quench leaves more disorder than a real glass has, and the composition may really crystallise or unmix. VASP then calculated the cells in r²SCAN+rVV10 at one k-point, without spin. A cell counts as relaxed if no force is over 0.15 eV/Å. A learned potential proposes how the ions follow a strain or a field, and directions in which it slides are pinned. That can leave one cell's modulus a fifth too high. The moduli are Voigt's averages, an upper bound. Neighbours are counted within 1.32 times the cation's usual distance to its three nearest anions, and their means are over the cations. The mean bond length averages each kind of bond's median. The formation energy is from the elements' crystals and molecules, whose runs had their own cutoff and k-meshes, with no correction. The electrons' responses are plain r²SCAN's. The spectrum is of independent electrons on a finer mesh, with the empty bands raised by HSE06's shift. Tauc's line is fitted where α is 30,000 to 200,000 per cm, and no gap is given where it ends well below the cells' lowest transitions. The index is at 633 nm, from ε∞ in a finite field, with that spectrum's dispersion.", "check_against_measurements": {"summary": "Against measurements on dense films and bulk glasses of oxides and oxynitrides, this method's mean error, and its root-mean-square error in a change, were: density 1% low and 5% (45 cases); Young's modulus 18% low and 21% (29 cases); index 1% high and 3% (34 cases); dielectric constant κ 3% low and 37% (76 cases); Tauc gap 13% low and 23% (31 cases, and 1 with no value). Over amorphous materials of all sorts, they were 1% high and 2% for 50 bond lengths, and 1% high and 13% for 53 coordination numbers. No formation energy or thermal conductivity was compared.", "properties": {"density": {"bar": "met", "least_change_taken_as_resolved": "12%"}, "Young's modulus": {"bar": "missed, with an error in a change of 21% (23% among films), against a bar of 11% and 64% for predicting no change", "least_change_taken_as_resolved": "26%"}, "refractive index": {"bar": "missed, with an error in a change of 4.1% among films, against a bar of 3.5% and 19% for predicting no change", "least_change_taken_as_resolved": "7%"}, "dielectric constant κ": {"bar": "missed, with an error in a change of 37% (45% among films), against a bar of 15% and 90% for predicting no change", "least_change_taken_as_resolved": "57%"}, "Tauc gap": {"bar": "missed, with an error in a change of 23%, against a bar of 9% and 39% for predicting no change", "least_change_taken_as_resolved": "26%"}, "mean bond length": {"bar": "missed, with an error in a change of 2.7% among films, against a bar of 2% and 22% for predicting no change", "least_change_taken_as_resolved": "4%"}, "mean coordination number": {"bar": "missed, with an error in a change of 13% (15% among films), against a bar of 10% and 69% for predicting no change", "least_change_taken_as_resolved": "17%"}}}, "atoms_in_the_cell": {"Ge": 5, "La": 6, "Nb": 16, "O": 69, "Ti": 5}, "density_g_per_cm3": 4.649, "youngs_modulus_gpa": 67.718, "mean_coordination": 5.656, "mean_bond_length_angstrom": 2.066, "formation_energy_ev_per_atom": -2.933, "static_dielectric_constant": 21.654, "refractive_index": 2.092, "tauc_gap_ev": 4.401, "bulk_modulus_gpa": 47.811, "shear_modulus_gpa": 26.789, "electronic_dielectric_constant": 4.184, "hse06_gap_between_levels_at_gamma_ev": 4.339, "failures": [], "structure_from_the_learned_potential": {"cubic_cell_side_angstrom": 11.374, "positions_angstrom": {"Ge": [[10.687, 0.812, 1.854], [10.292, 7.87, 2.384], [2.843, 9.224, 6.282], [10.038, 5.273, 4.144], [7.062, 7.582, 9.829]], "La": [[7.679, 2.45, 0.968], [7.493, 9.981, 3.696], [2.337, 6.432, 3.826], [8.093, 4.547, 7.636], [9.65, 9.476, 10.808], [5.451, 10.172, 0.148]], "Nb": [[9.598, 5.644, 11.346], [4.064, 3.103, 0.401], [0.015, 2.205, 6.986], [2.463, 6.008, 7.266], [2.279, 6.085, 0.151], [3.159, 2.958, 4.942], [8.198, 9.108, 7.003], [4.435, 0.353, 2.817], [0.805, 3.797, 2.025], [6.165, 2.012, 9.243], [6.251, 1.053, 5.85], [5.522, 7.365, 5.996], [5.601, 7.007, 1.785], [2.221, 9.038, 9.606], [4.792, 5.0, 8.968], [6.558, 4.525, 4.281]], "O": [[2.931, 4.642, 8.453], [1.642, 2.408, 5.986], [6.197, 0.857, 7.777], [7.111, 2.781, 5.721], [8.751, 4.45, 4.981], [5.325, 11.3, 4.562], [5.591, 3.677, 1.138], [0.03, 10.283, 5.8], [9.458, 6.416, 2.945], [7.739, 2.812, 9.618], [10.158, 1.966, 5.492], [4.592, 7.052, 4.5], [11.205, 6.158, 5.07], [5.955, 7.394, 11.356], [3.988, 5.41, 10.744], [4.525, 8.969, 6.568], [5.784, 3.696, 8.049], [9.368, 1.686, 2.637], [9.43, 9.817, 8.263], [6.976, 8.282, 5.327], [6.221, 0.973, 10.784], [10.523, 7.395, 0.696], [10.866, 3.918, 3.433], [3.163, 1.548, 3.72], [7.766, 0.822, 4.495], [2.373, 3.91, 0.708], [9.887, 0.213, 0.455], [0.86, 2.907, 8.711], [4.83, 3.968, 4.203], [10.784, 4.385, 0.829], [11.086, 0.617, 7.836], [2.163, 3.989, 3.439], [1.269, 5.885, 1.77], [4.54, 2.035, 5.919], [7.426, 10.612, 6.3], [3.66, 10.036, 10.047], [0.497, 9.895, 9.696], [2.178, 7.95, 11.235], [7.464, 3.253, 3.155], [4.569, 6.271, 7.492], [4.497, 2.928, 9.934], [2.054, 10.021, 7.639], [9.831, 4.766, 9.687], [1.013, 5.552, 10.305], [6.469, 5.905, 9.333], [8.129, 4.866, 0.584], [0.05, 8.278, 7.69], [2.196, 7.586, 5.985], [9.171, 6.554, 7.414], [0.354, 8.305, 3.347], [3.795, 6.638, 1.817], [3.926, 1.431, 1.129], [6.205, 0.242, 2.063], [0.122, 11.117, 2.968], [6.897, 8.084, 8.035], [7.28, 9.332, 10.35], [0.609, 1.984, 1.611], [2.481, 9.944, 4.704], [0.596, 5.759, 7.564], [2.653, 7.526, 8.622], [9.488, 8.513, 5.751], [9.194, 9.21, 2.233], [6.569, 5.597, 5.886], [10.324, 3.739, 7.412], [2.79, 4.956, 5.73], [8.717, 7.177, 10.306], [6.607, 5.875, 2.923], [5.968, 8.702, 2.328], [3.754, 10.28, 2.09]], "Ti": [[10.58, 7.132, 6.601], [0.709, 9.971, 4.205], [8.774, 2.336, 4.363], [0.129, 4.487, 8.882], [0.008, 10.105, 7.717]]}}, "structure_relaxed_by_dft": {"cubic_cell_side_angstrom": 11.288, "positions_angstrom": {"Ge": [[10.612, 0.797, 1.779], [10.294, 7.851, 2.344], [2.853, 9.206, 6.23], [9.951, 5.225, 4.084], [6.969, 7.576, 9.703]], "La": [[7.744, 2.574, 0.91], [7.462, 9.858, 3.648], [2.344, 6.358, 3.804], [8.038, 4.573, 7.592], [9.568, 9.464, 10.682], [5.402, 10.119, 0.161]], "Nb": [[9.487, 5.687, 0.012], [4.04, 2.894, 0.444], [11.273, 2.192, 6.985], [2.431, 6.0, 7.228], [2.305, 6.051, 0.168], [3.143, 2.884, 4.964], [8.197, 8.948, 6.894], [4.281, 0.144, 2.902], [0.779, 3.764, 2.005], [6.165, 1.999, 9.175], [6.236, 0.96, 5.833], [5.494, 7.322, 6.01], [5.616, 6.837, 1.64], [2.22, 9.021, 9.555], [4.75, 4.93, 8.915], [6.487, 4.464, 4.282]], "O": [[2.871, 4.613, 8.411], [1.614, 2.357, 6.019], [6.19, 0.777, 7.768], [7.049, 2.746, 5.668], [8.664, 4.461, 4.977], [5.244, 11.114, 4.644], [5.506, 3.597, 1.187], [0.111, 10.301, 5.725], [9.427, 6.383, 2.856], [7.76, 2.785, 9.52], [10.047, 1.941, 5.493], [4.528, 7.022, 4.536], [11.165, 6.076, 4.993], [5.802, 7.417, 11.123], [3.969, 5.432, 10.642], [4.522, 8.935, 6.581], [5.768, 3.619, 7.983], [9.288, 1.585, 2.629], [9.377, 9.69, 8.162], [6.984, 8.159, 5.274], [6.151, 1.119, 10.835], [10.502, 7.384, 0.642], [10.679, 3.804, 3.377], [3.087, 1.468, 3.753], [7.669, 0.789, 4.439], [2.432, 3.853, 0.736], [9.764, 0.306, 0.358], [0.789, 2.867, 8.72], [4.752, 3.894, 4.163], [10.557, 4.312, 0.818], [10.882, 0.615, 7.85], [2.048, 3.89, 3.447], [1.218, 5.788, 1.76], [4.507, 1.987, 5.924], [7.421, 10.493, 6.243], [3.632, 10.066, 9.959], [0.499, 9.853, 9.626], [2.192, 7.915, 11.171], [7.466, 3.261, 3.112], [4.526, 6.215, 7.453], [4.47, 2.919, 9.864], [2.059, 10.02, 7.582], [9.722, 4.832, 9.612], [1.022, 5.515, 10.252], [6.441, 5.827, 9.241], [7.912, 5.037, 0.579], [0.099, 8.253, 7.571], [2.159, 7.582, 5.914], [9.036, 6.711, 7.293], [0.443, 8.243, 3.316], [3.799, 6.54, 1.794], [3.844, 1.234, 1.195], [6.047, 0.068, 2.157], [0.199, 11.005, 2.834], [6.778, 8.037, 7.934], [7.231, 9.345, 10.241], [0.616, 1.97, 1.493], [2.562, 9.964, 4.645], [0.562, 5.754, 7.528], [2.648, 7.518, 8.546], [9.522, 8.504, 5.569], [9.202, 9.199, 2.186], [6.492, 5.533, 5.88], [10.249, 3.763, 7.348], [2.75, 4.906, 5.712], [8.621, 7.186, 10.219], [6.54, 5.802, 2.938], [6.0, 8.492, 2.249], [3.65, 9.992, 2.101]], "Ti": [[10.539, 7.13, 6.481], [0.785, 9.938, 4.139], [8.703, 2.314, 4.329], [0.113, 4.485, 8.856], [0.04, 10.087, 7.641]]}}, "run_times": ["melt and quench on the learned potential PET-MAD-S 1.6 (with VASP's single points, to correct its pressure), 6 runs (98 to 102 atoms): 7,006 to 8,616 s each on 4 vCPUs (AMD EPYC).", "r²SCAN+rVV10 relaxation in VASP, 6 runs (98 to 102 atoms): 1,007 to 3,006 s each on 16 vCPUs (AMD EPYC, Intel Xeon).", "r²SCAN response to a field in VASP, 4 runs (101 to 102 atoms): 3,167 to 5,546 s each on 16 vCPUs (AMD EPYC, Intel Xeon).", "r²SCAN response to a field in VASP (again, by damped steps, as the Born charges had missed their sum rule), 2 runs (102 atoms): 7,153 to 9,262 s each on 16 vCPUs (AMD EPYC).", "r²SCAN+rVV10 force constants in VASP, 4 runs (101 to 102 atoms): 1,703 to 2,296 s each on 16 vCPUs (AMD EPYC, Intel Xeon).", "r²SCAN+rVV10 elastic constants in VASP, 6 runs (98 to 102 atoms): 2,196 to 3,712 s each on 16 vCPUs (AMD EPYC).", "HSE06 levels in VASP, 4 runs (101 to 102 atoms): 444 to 575 s each on 16 vCPUs (AMD EPYC, Intel Xeon).", "r²SCAN optical spectrum in VASP, 4 runs (101 to 102 atoms): 1,135 to 1,764 s each on 16 vCPUs (AMD EPYC, Intel Xeon)."]}